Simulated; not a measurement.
{"formula": "NbIr", "space_group": "P4/mmm", "property": "a first look at the mean thermal expansion and, from orthorhombic up, each axis's", "method": {"name": "quasi-harmonic phonons in a learned potential, starting from the crystal as relaxed in r²SCAN", "program": "the learned potential PET-OMAD", "settings": {"potential": "PET-OMAD"}, "run_in": "PET-OMAD", "by_quantity": ["Grüneisen parameter: PET-OMAD, quasi-harmonic to first order, on a structure that the potential relaxed and DFT didn't, at 300 K", "heat capacity: PET-OMAD, quasi-harmonic to first order, at constant pressure, on a structure that the potential relaxed and DFT didn't, at 300 K", "linear thermal expansion: PET-OMAD, quasi-harmonic to first order, on a structure that the potential relaxed and DFT didn't, at 300 K; a mean over directions", "mean linear thermal expansion: PET-OMAD, quasi-harmonic to first order, on a structure that the potential relaxed and DFT didn't; a mean over directions"], "in_general": "The potential, not DFT, relaxes the crystal, whose phonons are calculated with it pulled and pushed. Grüneisen's relation gives the expansion, at the volume of 0 K. A potential's phonons can change erratically with strain. Which axis expands most is often wrong. The potential gives the forces and stresses. Our own scripts relax the crystal and take its compliance and force constants by finite differences, phonopy interpolates those, and the scripts sum over the modes.", "caveats": ["In our test PET-OMAD ranked the axes rightly for only 11 of 22 crystals. It leaves out electrons, spins, defects, melting and other changes of phase, and any anharmonicity beyond the modes' shift with strain.", "This first-order formula was chosen here over the full quasi-harmonic one because it matched measured expansions better, and this crystal may have been among those compared."]}, "caution": "Some of these results are doubtful; see the notes after them.", "structure": {"cell": {"a": 2.861, "c": 3.869}, "sites": [["Nb", "1a", 0, 0, 0], ["Ir", "1d", 0.5, 0.5, 0.5]], "relaxed_in": "r²SCAN", "starting_structure": "a measured one from the Crystallography Open Database"}, "values": {"mean_linear_thermal_expansion_at_300_K_by_a_learned_potential_in_10⁻⁶/K": 9.8, "mean_linear_thermal_expansion_from_300_to_1000_K_by_a_learned_potential_in_10⁻⁶/K": 10.1, "mean_Grüneisen_parameter_at_300_K_by_a_learned_potential": 2.73, "thermal_pressure_coefficient_at_300_K_by_a_learned_potential_in_MPa/K": 6.95, "Reuss_bulk_modulus_at_300_K_by_a_learned_potential_in_GPa": null, "heat_capacity_at_constant_pressure_at_300_K_by_a_learned_potential_in_J/(K·mol_of_atoms)": 24.5, "thermal_expansion_along_a_at_300_K_by_a_learned_potential_in_10⁻⁶/K": 6.0, "thermal_expansion_along_b_at_300_K_by_a_learned_potential_in_10⁻⁶/K": 6.0, "thermal_expansion_along_c_at_300_K_by_a_learned_potential_in_10⁻⁶/K": 17.6}, "notes_on_the_results": {"notes": ["Thermal expansion, quasi-harmonic to first order, in the learned potential PET-OMAD, which learned PBEsol. The potential itself relaxed the crystal, to 15.57 Å³ per atom, and every value here is for that structure, which DFT didn't relax. The phonons are on a dense mesh, with the crystal pulled and pushed a little. The axes are those of its cell in P4/mmm, with a = 2.84 and c = 3.85 Å. The values along them are very unsure: the length of our pulls alone can part two equivalent directions by 10 × 10⁻⁶/K, as it did when hcp Zr was treated as orthorhombic. In our test PET-OMAD ranked the axes rightly for only 11 of 22 crystals. It leaves out electrons, spins, defects, melting and other changes of phase, and any anharmonicity beyond the modes' shift with strain.", "At 300 K the mean linear coefficient is 9.8 × 10⁻⁶/K: 6.0 across c and 17.6 along c. The mean coefficient is 7.5 at 100 K, 9.4 at 200 K, 10.0 at 400 K, 10.1 at 500 K, 10.2 at 700 K and 10.2 at 1000 K, and averages 10.1 from 300 to 1000 K. The modes and the stiffness are kept as at 0 K, so a real crystal's coefficient usually rises further when hot.", "At 300 K the coefficient is the mean Grüneisen parameter, 2.73, times the heat capacity, 2.55 J/(K cm³), over three times the bulk modulus, 235.4 GPa by Reuss's bound, all at the volume that zero-point motion gives at 0 K. The first two multiply to the thermal pressure coefficient, by which the pressure rises at fixed volume: 6.95 MPa/K.", "The lowest third of the modes, at 90 cm⁻¹ on average and with 69% of their kinetic energy on Ir, have a Grüneisen parameter of 3.07, and add 3.8 × 10⁻⁶/K to the mean coefficient. For the middle third (134 cm⁻¹, 57% on Ir) those are 2.48 and 3.0, and for the highest (193 cm⁻¹, 76% on Nb) 2.63 and 3.1.", "If the cell were held, the thermal pressure would grow by 6.31 across c and 8.64 along c, in MPa/K. The compliances that turn that into strain, at the volume of 0 K, are S₁₁ + S₁₂ = 3.16, S₁₃ = −1.62 and S₃₃ = 4.41 per TPa.", "Zero-point motion changes the static crystal's volume by +0.29%, and warming to 300 K by a further +0.66%. The bulk modulus, 243.9 GPa in the static crystal, changes far more steeply with that than a crystal's usually does. So the 215.4 GPa that it comes to when warm isn't counted as a result, and the coefficients, which are divided by it, are less sure. The heat capacity at 300 K is 24.0 J/(K·mol of atoms) at constant volume, and 24.5 at constant pressure."], "on_the_method": {"caveats": ["The phonons are on a dense mesh, with the crystal pulled and pushed a little. The axes are those of its cell in P4/mmm, with a = 2.84 and c = 3.85 Å. The values along them are very unsure: the length of our pulls alone can part two equivalent directions by 10 × 10⁻⁶/K, as it did when hcp Zr was treated as orthorhombic."]}}, "run_times": {"this_calculation": ["The learned potential PET-OMAD, relaxation (2 atoms): 16 s on 4 vCPUs (Intel Xeon).", "The learned potential PET-OMAD, relaxation, and quasi-harmonic phonons in supercells (2-atom unit cell): 42 s on 4 vCPUs (Intel Xeon).", "Together these used 3.9 vCPU-minutes."]}}